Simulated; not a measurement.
{"formula": "Ti4NbFe5", "space_group": "P4/mmm", "property": "relaxed structure and formation energy", "method": {"name": "r²SCAN", "program": "dft", "known_error": "On magnetic metals in our tests, it missed measured formation enthalpies by 0.08 eV per atom and volumes by 2% on average. Its competing phases and elements may have used any of our builds. Put on one zero, their energies agreed within 0.13 meV per atom in nine of ten, but about one magnetic run in fifty ended in another state."}, "notes": ["A learned potential took the relaxation's first steps, and DFT finished it. No distortion of lower symmetry was looked for, except any that an order of spins or orbitals brings, so the crystal may be unstable against one.", "The hull is built from a list of measured and predicted phases of these elements, in the same method. Most of those were relaxed by a learned potential and then loosely by DFT, which in a few left the potential's cell as it was.", "In our tests the cohesive energies of 22 transition metals missed by 0.4 eV per atom on average, and a compound carries its elements' errors in proportion.", "The states at the Fermi level are averaged over about 0.1 eV.", "A label such as Ti1 counts that element's sites, in the structure's order.", "The formation energy is relative to ω-Ti (lower in r²SCAN than its usual form), bcc Nb and ferromagnetic bcc Fe.", "Our list of phases has no other structure of this formula, so none was compared.", "r²SCAN puts the magnetic metals Cr, Fe and Co too low in energy beside many of their compounds, so one that has been made can seem unstable, most of all where that element is among its competing phases. In our tests, the formation energies of CoSb, Co₂P, Zr₂Co, HfCo₂, FeGe, FeSi and Cr₃Si lay about 0.1 to 0.2 eV per atom above measured ones, but those of Pt's alloys with Cr or Fe (CrPt₃, FePt, FePt₃ and Fe₃Pt) lay about as far below.", "r²SCAN can give a metal moments that are too large, or that the real one lacks, and can choose the wrong order."], "caution": "Some of these results are doubtful; see the notes after them.", "values": {"formation_energy_eV_per_atom": -0.153, "energy_above_hull_meV_per_atom": 50, "cohesive_energy_eV_per_atom": 5.0, "band_gap_eV": 0.0, "states_at_fermi_level_per_eV_per_atom": 0.4, "unenhanced_sommerfeld_coefficient_mJ_per_K2_per_mol_of_atoms": 0.93, "density_g_per_cm3": 7.14, "volume_Å3_per_atom": 13.11, "magnetic_order": "antiferromagnetic", "kind_of_order_is_decided_in_this_method": true, "net_moment_μB_per_formula_unit": 0.0, "dimensions_of_bonding": 3, "is_polar": false, "nearest_neighbours_Å": {"Ti–Fe": 2.55, "Nb–Fe": 2.64}, "neighbours": {"Ti1": "8 Fe at 2.56 Å, 5 Ti at 2.95 Å and 1 Nb at 3.09 Å", "Ti2": "8 Fe (4 at 2.55 and 4 at 2.56 Å) and 6 Ti (1 at 2.94 and 5 at 2.95 Å)", "Nb": "8 Fe at 2.64 Å, 4 Nb at 2.95 Å and 2 Ti at 3.09 Å", "Fe1": "8 Ti at 2.56 Å and 6 Fe (2 at 2.93 and 4 at 2.95 Å)", "Fe2": "4 Ti at 2.56 Å, 4 Nb at 2.64 Å and 5 Fe (4 at 2.95 and 1 at 2.97 Å)", "Fe3": "8 Ti (4 at 2.55 and 4 at 2.56 Å) and 6 Fe (1 at 2.93, 4 at 2.95 and 1 at 2.97 Å)"}, "lowest_mixture_of_other_formulas": [{"formula": "TiFe", "space_group": "Pm-3m", "share_of_atoms": 0.6, "formation_energy_eV_per_atom": -0.228, "structure_is_from": "the Materials Project"}, {"formula": "TiFe2", "space_group": "Fd-3m", "share_of_atoms": 0.3, "formation_energy_eV_per_atom": -0.218, "structure_is_by_analogy": true}, {"formula": "Nb", "share_of_atoms": 0.1}], "energy_above_that_mixture_meV_per_atom": 50}, "structure": {"cell": {"a": 2.954, "c": 15.028}, "sites": [["Ti", "2g", 0, 0, 0.2059], ["Ti", "2g", 0, 0, 0.402], ["Nb", "1a", 0, 0, 0], ["Fe", "1d", 0.5, 0.5, 0.5], ["Fe", "2h", 0.5, 0.5, 0.107], ["Fe", "2h", 0.5, 0.5, 0.3048]], "relaxed_in": "r²SCAN", "before_relaxation": {"source": "a calculated one from the Alexandria database", "space_group": "P4/mmm", "cell": {"a": 2.967, "c": 14.993}, "sites": [["Ti", "2g", 0, 0, 0.2042], ["Ti", "2g", 0, 0, 0.4014], ["Nb", "1a", 0, 0, 0], ["Fe", "1d", 0.5, 0.5, 0.5], ["Fe", "2h", 0.5, 0.5, 0.1075], ["Fe", "2h", 0.5, 0.5, 0.3037]]}}, "notes_on_the_results": {"notes": ["The TiFe₂ in the mixture lies 7 meV per atom below a measured form, which is in space group P6_3/mmc (COD 1539904).", "In its magnetic order, a distortion strains the crystal by up to 0.2%, which is averaged out in the structure that is given."]}, "run_times": {"relaxation_and_ground_state": ["The learned potential PET-OMat, first guess at the structure, which DFT may not use (10 atoms): 9 s on 4 vCPUs (AMD EPYC).", "r²SCAN single point, 3 runs (10 atoms, spin-polarised): from 40 s (256 k-points, light settings) to 2.5 min (64 k-points) on 4 vCPUs (AMD EPYC), summing to 4.2 min.", "r²SCAN single point, 3 runs (20 atoms, 144 k-points, spin-polarised, light settings): 25 to 29 s each on 16 vCPUs (AMD EPYC), summing to 81 s.", "r²SCAN relaxation, 7 runs (spin-polarised): from 20 s (10 atoms, 288 k-points, 6 steps) to 79 s (20 atoms, 432 k-points, 4 steps) on 16 vCPUs, summing to 4.7 min.", "r²SCAN single point, 15 runs (10 atoms): from 10 s (288 k-points, light settings) to 52 s (676 k-points, spin-polarised) on 4 vCPUs (AMD EPYC), summing to 7.8 min.", "r²SCAN single point, 23 runs (spin-polarised): from 15 s (20 atoms, 144 k-points, light settings) to 67 s (20 atoms, 432 k-points) on 16 vCPUs, summing to 10 min.", "r²SCAN single point with band energies (20 atoms, 432 k-points, bands at 174 k-points, spin-polarised): 91 s on 16 vCPUs (AMD EPYC).", "Together these used 5.6 vCPU-hours."]}}